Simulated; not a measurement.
{"series": "Reduction of M(IV) with 1 × fluoride, at a net charge of 0, to M(III), with a proton for each electron", "what_changes": "the element M", "about": "These values are gathered from the members' own records, and the series may have further members that aren't given here. A pair of members is compared in the methods that have both. The methods disagree on it if two put it in opposite orders, each by more than any stated margin, and it's otherwise too close to tell if one is within that margin. Signs are counted likewise. A percentage is null where the mean size is within the margin. Agreement between methods doesn't show that they're right.", "quantities": [{"quantity": "standard potential against the hydrogen electrode, in V, with 12 outer waters", "methods_and_checks": ["Single points in def2-TZVPD and SMD water, with any CCSD(T) in a local approximation (DLPNO) and near its basis limit, on B3LYP-D4's structures and vibrations of the lowest forms that a learned potential proposed, at 25 °C. Any CCSD(T) has ωB97M-V's outer waters. All methods share their arrangements, which scatter by about 6 kJ/mol a solute, so small differences between members may be chance. Against 76 potentials that were measured, or follow from measured constants, ωB97M-V's values with 12 outer waters were 0.20 V off on average (34% of their mean size), with a mean error of +0.12. The other methods' average misses were: PBE0-D3(BJ) 0.19, r²SCAN-D4 0.31, CCSD(T) 0.08 (on 12). Between like-charged cases that differ only in the ion or the ligand, the 104 changes were off by 35% of their measured mean size, and 96% of the 83 of 0.2 V or more had the right sign. Within one oxidation state, the 46 changes were off by 14% of their measured mean size, and 100% of the 35 of 0.2 V or more had the right sign. The check of ωB97M-V, whose marks were 0.3 V, 50% and 85%, was passed."], "members": [{"member": "Ti", "note": "[TiF(OH)₃(H₂O)₂] + H⁺ + e⁻ ⇌ [TiF(OH)₂(H₂O)₃].", "ωB97M-V": 0.05, "PBE0-D3(BJ)": -0.1, "r²SCAN-D4": -0.68}, {"member": "V", "note": "[VOF(OH)(H₂O)₃] + H⁺ + e⁻ ⇌ [VF(OH)₂(H₂O)₃]. Its record lists a doubt.", "ωB97M-V": 0.68, "PBE0-D3(BJ)": 0.57, "r²SCAN-D4": 0.14}, {"member": "Mo", "note": "[MoF(OH)₃(H₂O)₂] + H⁺ + e⁻ ⇌ [MoF(OH)₂(H₂O)₃].", "ωB97M-V": 0.07, "PBE0-D3(BJ)": 0.0, "r²SCAN-D4": -0.3}, {"member": "Ru", "note": "[RuF(OH)₃(H₂O)₂] + H⁺ + e⁻ ⇌ [RuF(OH)₂(H₂O)₃].", "ωB97M-V": 1.05, "PBE0-D3(BJ)": 0.74, "r²SCAN-D4": 0.3}], "agreement": {"margin": 0.05, "all methods": {"on_each_member's_sign": {"agree": 2, "disagree": 1, "too_close_to_tell": 1}, "on_each_pair's_order": {"agree": 5, "disagree": 0, "too_close_to_tell": 1}}, "PBE0-D3(BJ) against ωB97M-V": {"on_each_member's_sign": {"agree": 2, "disagree": 0, "too_close_to_tell": 2}, "on_each_pair's_order": {"agree": 5, "disagree": 0, "too_close_to_tell": 1}, "mean_difference": -0.16, "mean_absolute_difference_as_percent_of_the_mean_size": 34.6, "mean_absolute_difference_in_changes_between_members_as_percent_of_their_mean_size": 21.1}, "r²SCAN-D4 against ωB97M-V": {"on_each_member's_sign": {"agree": 2, "disagree": 1, "too_close_to_tell": 1}, "on_each_pair's_order": {"agree": 5, "disagree": 0, "too_close_to_tell": 1}, "mean_difference": -0.598, "mean_absolute_difference_as_percent_of_the_mean_size": 129.2, "mean_absolute_difference_in_changes_between_members_as_percent_of_their_mean_size": 36.8}}}, {"quantity": "standard potential against the hydrogen electrode, in V, with no outer waters", "methods_and_checks": ["Single points in def2-TZVPD and SMD water, with any CCSD(T) in a local approximation (DLPNO) and near its basis limit, on B3LYP-D4's structures and vibrations of the lowest forms that a learned potential proposed, at 25 °C. Each species' form was chosen by ωB97M-V, allowing for outer waters, and so needn't be its lowest without them, or in another method. Against 76 potentials that were measured, or follow from measured constants, ωB97M-V's values with no outer waters were 0.47 V off on average (83% of their mean size), with a mean error of +0.43. The other methods' average misses were: PBE0-D3(BJ) 0.36, r²SCAN-D4 0.27, LC-ωPBE-D3(BJ) 0.44, CCSD(T) 0.29 (on 12). Between like-charged cases that differ only in the ion or the ligand, the 104 changes were off by 29% of their measured mean size, and 99% of the 83 of 0.2 V or more had the right sign. Within one oxidation state, the 46 changes were off by 18% of their measured mean size, and 100% of the 35 of 0.2 V or more had the right sign. The check of ωB97M-V, whose marks were 0.3 V, 50% and 85%, was missed."], "members": [{"member": "Ti", "note": "[TiF(OH)₃(H₂O)₂] + H⁺ + e⁻ ⇌ [TiF(OH)₂(H₂O)₃].", "ωB97M-V": -0.28, "PBE0-D3(BJ)": -0.45, "r²SCAN-D4": -0.96, "LC-ωPBE-D3(BJ)": -0.2}, {"member": "V", "note": "[VOF(OH)(H₂O)₃] + H⁺ + e⁻ ⇌ [VF(OH)₂(H₂O)₃]. Its record lists a doubt.", "ωB97M-V": 0.55, "PBE0-D3(BJ)": 0.44, "r²SCAN-D4": 0.01, "LC-ωPBE-D3(BJ)": 0.53}, {"member": "Mo", "note": "[MoF(OH)₃(H₂O)₂] + H⁺ + e⁻ ⇌ [MoF(OH)₂(H₂O)₃].", "ωB97M-V": -0.26, "PBE0-D3(BJ)": -0.37, "r²SCAN-D4": -0.65, "LC-ωPBE-D3(BJ)": -0.21}, {"member": "Ru", "note": "[RuF(OH)₃(H₂O)₂] + H⁺ + e⁻ ⇌ [RuF(OH)₂(H₂O)₃].", "ωB97M-V": 0.75, "PBE0-D3(BJ)": 0.42, "r²SCAN-D4": -0.02, "LC-ωPBE-D3(BJ)": 0.63}], "agreement": {"margin": 0.05, "all methods": {"on_each_member's_sign": {"agree": 2, "disagree": 0, "too_close_to_tell": 2}, "on_each_pair's_order": {"agree": 4, "disagree": 0, "too_close_to_tell": 2}}, "PBE0-D3(BJ) against ωB97M-V": {"on_each_member's_sign": {"agree": 4, "disagree": 0}, "on_each_pair's_order": {"agree": 4, "disagree": 0, "too_close_to_tell": 2}, "mean_difference": -0.18, "mean_absolute_difference_as_percent_of_the_mean_size": 39.1, "mean_absolute_difference_in_changes_between_members_as_percent_of_their_mean_size": 18.5}, "r²SCAN-D4 against ωB97M-V": {"on_each_member's_sign": {"agree": 2, "disagree": 0, "too_close_to_tell": 2}, "on_each_pair's_order": {"agree": 4, "disagree": 0, "too_close_to_tell": 2}, "mean_difference": -0.595, "mean_absolute_difference_as_percent_of_the_mean_size": 129.3, "mean_absolute_difference_in_changes_between_members_as_percent_of_their_mean_size": 32.8}, "LC-ωPBE-D3(BJ) against ωB97M-V": {"on_each_member's_sign": {"agree": 4, "disagree": 0}, "on_each_pair's_order": {"agree": 5, "disagree": 0, "too_close_to_tell": 1}, "mean_difference": -0.0025, "mean_absolute_difference_as_percent_of_the_mean_size": 14.7, "mean_absolute_difference_in_changes_between_members_as_percent_of_their_mean_size": 17.2}}}]}